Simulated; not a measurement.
{"formula": "BaAg2Se2", "space_group": "Pnma", "property": "spin–orbit splittings at the band edges", "method": {"name": "r²SCAN with spin–orbit coupling", "program": "dft", "known_error": "In our tests on 11 semiconductors with no atom heavier than tellurium, r²SCAN's split-off energies were typically 5% under the measured ones (in Carrier and Wei, arXiv:cond-mat/0403409), while its gaps are usually too narrow, and its spin splittings have had only one test against measurement (Sakano et al., arXiv:1205.3005)."}, "notes": ["The bands, and so the gap, were made self-consistent with spin–orbit coupling, with no atom moved.", "The crystal has an inversion, which with time reversal keeps every level twofold, so no band's spins are split.", "The remaining notes are on the crystal's structure and ground state.", "r²SCAN+rVV10 puts Cu's and Ag's filled d levels too high, so such a compound's gap is typically 0.6 to 1.1 eV too narrow, and can close."], "structure": {"cell": {"a": 10.395, "b": 4.364, "c": 11.223}, "sites": [["Ag", "4c", 0.0582, 0.25, 0.0857], ["Ag", "4c", 0.0646, 0.25, 0.5494], ["Ba", "4c", 0.254, 0.25, 0.807], ["Se", "4c", 0.3167, 0.25, 0.5182], ["Se", "4c", 0.4811, 0.25, 0.1883]], "relaxed_in": "r²SCAN+rVV10", "starting_structure": "a calculated one from the Alexandria database"}, "values": {"r²SCAN_gap_without_the_coupling_eV": 0.72, "r²SCAN_gap_with_the_coupling_eV": 0.69, "valence_top_at": "Γ", "conduction_bottom_at": "Γ", "valence_spin_splitting_meV": 0, "valence_spin_splitting_coefficient_α_eV_Å": 0, "conduction_spin_splitting_meV": 0, "conduction_spin_splitting_coefficient_α_eV_Å": 0}, "ground_state": {"method": "r²SCAN+rVV10", "program": "dft", "energy_above_hull_meV_per_atom": 0, "magnetic_order": "none"}, "notes_on_the_results": {"notes": ["Without the coupling, neither edge is a threefold level that lies clear of the other bands, so no split-off energy is given."]}, "run_times": {"this_property": ["r²SCAN single point, 2 runs (20 atoms): 19 s (20 k-points) and 41 s (84 k-points) on 4 vCPUs (AMD EPYC).", "r²SCAN single point with band energies (20 atoms, 40 k-points, bands at 76 k-points): 34 s on 16 vCPUs (AMD EPYC).", "r²SCAN single point with band energies (20 atoms, 40 k-points, bands at 4 k-points): 28 s on 4 vCPUs (AMD EPYC).", "r²SCAN+SOC single point with band energies (20 atoms, 32 k-points, with a search for the band edges over many further k-points): 40 s on 16 vCPUs (AMD EPYC).", "Together these used 26 vCPU-minutes."]}}